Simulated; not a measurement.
{"material": "Pm-3m FeCo(110) on Fm-3m YP(100)", "family": "joints between two conductors", "design": {"substrate": "YP", "film": "FeCo", "fit": 1}, "method": "One abrupt interface between two stoichiometric slabs in vacuum, at 0 K, with the film strained to the substrate. Indices are on the axes of each space group's standard setting. Each crystal was relaxed beforehand in r²SCAN+rVV10 in VASP. The learned potential PET-MAD ranked its faces and endings, and with D3 chose the arrangement, and but for magnetic metals and some other magnets set the film's thinning and inner displacements and each slab's far face, which DFT holds as they are. r²SCAN+rVV10 in our DFT code (PAW, 480 eV, dipole correction) relaxed up to 6 Å on each side of the interface, and the same atoms of each slab alone, for up to three pairs of endings. The values are those of the pair with the highest work of separation less the cost of its two cuts, which is the potential's less what the bare slabs gain in DFT.", "check_against_measurements": {"summary": "The works were compared with published values for 30 pairs. The 6 pairs of solid elements, whose values rest on estimated surface energies, were 0.27 J/m² off (root mean square), but the 24 of a metal on a carbide, nitride or boride, mostly measured as liquid drops and then raised by 28% (the median by which the solid metals' calculated surface energies exceed their liquids' measured surface tensions), were 1.3 J/m² too high on average, and their differences hardly beat predicting none (1.15 against 1.26 J/m²). The work functions of 41 faces, nearly all of elements, were 0.31 eV off, and 0.11 eV too low on average. Works between other compounds, and the distance, are unchecked. About a fifth of the library was added after this comparison: most of its magnets, ordered alloys and semimetals, every crystal of over 24 atoms, and those with Pr, Nd or a noble gas.", "properties": {"work of separation": {"bar": "missed, with an error in a change of 1.18 J/m², against a bar of 0.45 and 1.44 for predicting no change", "least_change_taken_as_resolved": "1.45 J/m²"}, "contact potential": {"bar": "missed, with an error in a change of 0.41 eV, against a bar of 0.30 and 0.82 for predicting no change", "least_change_taken_as_resolved": "0.45 eV"}}}, "warnings": ["Nothing tests how far the two crystals would react in time, or whether this interface could be grown. Other faces, endings or oxygen contents can give very different values."], "caution": "Some of these results are doubtful; see the notes after them.", "substrate": {"formula": "YP", "space_group": "Fm-3m", "lattice_lengths_A": [5.67, 5.67, 5.67], "face": "(100)", "cells_in_the_ending": 1, "outer_planes_before_relaxing": "YP, YP at 2.8 Å", "on_the_relaxed_bare_face": "each element's outermost atom lies at a depth of 0.0 Å for P and 0.1 Å for Y", "bare_work_function_eV": 4.03}, "film": {"formula": "FeCo", "space_group": "Pm-3m", "lattice_lengths_A": [2.828, 2.828, 2.828], "face": "(110)", "cells_in_the_ending": 1, "outer_planes_before_relaxing": "FeCo, FeCo at 2.0 Å", "on_the_relaxed_bare_face": "each element's outermost atom lies at a depth of 0.0 Å for Fe and 0.1 Å for Co", "note": "The lattice lengths are the unstrained crystal's, and the bare levels the strained film's.", "bare_work_function_eV": 4.99}, "fit": "7 cells of FeCo(110) on 5 of YP(100), with [1-10] along [011], in 80.4 Å² and 134 atoms; the film is strained by +1.3% and +0.2% in the plane and −0.8% along its normal", "values": {"work_of_separation_J_per_m2": 2.48, "shortest_distance_across_A": 2.31, "contact_potential_eV": 0.96}, "standard_errors": {"contact_potential_eV": 0.08}, "definitions": {"work_of_separation_J_per_m2": "The energy to part the interface into two relaxed slabs, with the film still strained.", "shortest_distance_across_A": "The shortest distance between an atom of the substrate and one of the film.", "contact_potential_eV": "The film's work function less the substrate's, on the bare faces that join.", "standard_errors": "Rough allowances for tied endings, a field in a slab, charge in r²SCAN's bands or a semimetal's gap on the k-mesh. They aren't statistical, and leave out the method's own error."}, "search": ["the learned potential PET-MAD, with D3's dispersion, relaxed 32 placings, and has a work of separation of 2.60 J/m² for this one", "YP ends, before relaxing and in one cell of its face, in YP, YP at 2.8 Å", "FeCo ends, before relaxing and in one cell of its face, in FeCo, FeCo at 2.0 Å", "the potential has no spin, and was given Cr in place of Fe and Ni in place of Co", "in the search, ferromagnetic FeCo kept its bulk's structure throughout"], "other_endings": [], "bonding": "shortest distance across 2.31 Å (Fe–P, the film's atom first); contacts within 1.17 times their covalent radii and 0.7 Å of both atoms' shortest: Fe–P 8.7 per nm² at 2.31–2.51 Å, Co–P 2.5 per nm² at 2.63 Å, Co–Y 11.2 per nm² at 2.67–3.27 Å, Fe–Y 2.5 per nm² at 3.06–3.07 Å", "structure": {"cell_A": [[4.009, 0.0, 0.0], [0.0, 20.045, 0.0], [0.0, 0.0, 38.4]], "symbols": "Y P Y P Y P Y P Y P Y P Y P Y P Y P Y P Y P Y P Y P Y P Y P Y P Y P Y P Y P Y P Y P Y P Y P Y P Y P Fe Co Fe Co Fe Co Fe Co Fe Co Fe Co Fe Co Fe Co Fe Co Fe Co Fe Co Fe Co Fe Co Fe Co Fe Co Fe Co Fe Co Fe Co Fe Co Fe Co Fe Co Fe Co Fe Co Fe Co Fe Co Fe Co Fe Co Fe Co Fe Co Fe Co Fe Co Fe Co Fe Co Fe Co Fe Co Fe Co Fe Co Fe Co Fe Co Fe Co Fe Co Fe Co", "substrate_atoms": 50, "positions_from_the_learned_potential_A": [[4.01, 0.0, 7.5], [2.0, 2.01, 7.38], [2.0, 2.01, 10.22], [4.01, 0.0, 10.25], [0.0, 0.0, 13.07], [2.0, 2.0, 13.07], [2.01, 2.0, 15.94], [0.0, 20.01, 15.87], [0.01, 20.03, 18.64], [2.02, 2.0, 18.73], [4.01, 4.01, 7.5], [2.0, 6.02, 7.38], [2.0, 6.02, 10.22], [4.01, 4.01, 10.25], [-0.0, 4.01, 13.07], [2.0, 6.01, 13.07], [2.0, 6.02, 15.89], [0.0, 4.04, 15.88], [0.01, 4.01, 18.64], [1.96, 6.11, 19.2], [4.01, 8.02, 7.5], [2.0, 10.03, 7.38], [2.0, 10.02, 10.22], [4.01, 8.02, 10.25], [-0.0, 8.02, 13.07], [2.0, 10.02, 13.07], [2.01, 10.03, 15.93], [0.0, 8.01, 15.87], [4.01, 8.05, 18.61], [2.0, 10.0, 18.82], [4.01, 12.03, 7.5], [2.0, 14.03, 7.38], [2.0, 14.03, 10.22], [4.01, 12.03, 10.25], [-0.0, 12.03, 13.07], [2.0, 14.03, 13.07], [2.01, 14.02, 15.93], [0.0, 12.03, 15.85], [0.0, 12.02, 18.61], [1.99, 14.05, 18.84], [4.01, 16.04, 7.5], [2.0, 18.04, 7.38], [2.0, 18.04, 10.22], [4.01, 16.04, 10.25], [-0.0, 16.04, 13.07], [2.0, 18.04, 13.07], [2.01, 18.03, 15.89], [0.0, 16.04, 15.87], [4.0, 15.99, 18.6], [1.96, 17.93, 19.19], [0.26, 7.71, 31.02], [2.26, 9.14, 31.02], [2.26, 7.71, 29.04], [0.26, 9.14, 29.04], [0.26, 7.71, 27.06], [2.26, 9.14, 27.06], [2.26, 7.71, 25.07], [0.26, 9.14, 25.07], [0.26, 7.71, 23.09], [2.26, 9.14, 23.09], [2.26, 7.71, 21.11], [0.26, 9.14, 21.11], [0.26, 10.57, 31.02], [2.26, 12.0, 31.02], [2.26, 10.57, 29.04], [0.26, 12.0, 29.04], [0.26, 10.57, 27.06], [2.26, 12.0, 27.06], [2.26, 10.57, 25.07], [0.26, 12.0, 25.07], [0.26, 10.57, 23.09], [2.26, 12.0, 23.09], [2.26, 10.57, 21.11], [0.26, 12.0, 21.11], [0.26, 13.43, 31.02], [2.26, 14.87, 31.02], [2.26, 13.43, 29.04], [0.26, 14.87, 29.04], [0.26, 13.43, 27.06], [2.26, 14.87, 27.06], [2.26, 13.43, 25.07], [0.26, 14.87, 25.07], [0.26, 13.43, 23.09], [2.26, 14.87, 23.09], [2.26, 13.43, 21.11], [0.26, 14.87, 21.11], [0.26, 16.3, 31.02], [2.26, 17.73, 31.02], [2.26, 16.3, 29.04], [0.26, 17.73, 29.04], [0.26, 16.3, 27.06], [2.26, 17.73, 27.06], [2.26, 16.3, 25.07], [0.26, 17.73, 25.07], [0.26, 16.3, 23.09], [2.26, 17.73, 23.09], [2.26, 16.3, 21.11], [0.26, 17.73, 21.11], [0.26, 19.16, 31.02], [2.26, 0.55, 31.02], [2.26, 19.16, 29.04], [0.26, 0.55, 29.04], [0.26, 19.16, 27.06], [2.26, 0.55, 27.06], [2.26, 19.16, 25.07], [0.26, 0.55, 25.07], [0.26, 19.16, 23.09], [2.26, 0.55, 23.09], [2.26, 19.16, 21.11], [0.26, 0.55, 21.11], [0.26, 1.98, 31.02], [2.26, 3.41, 31.02], [2.26, 1.98, 29.04], [0.26, 3.41, 29.04], [0.26, 1.98, 27.06], [2.26, 3.41, 27.06], [2.26, 1.98, 25.07], [0.26, 3.41, 25.07], [0.26, 1.98, 23.09], [2.26, 3.41, 23.09], [2.26, 1.98, 21.11], [0.26, 3.41, 21.11], [0.26, 4.84, 31.02], [2.26, 6.28, 31.02], [2.26, 4.84, 29.04], [0.26, 6.28, 29.04], [0.26, 4.84, 27.06], [2.26, 6.28, 27.06], [2.26, 4.84, 25.07], [0.26, 6.28, 25.07], [0.26, 4.84, 23.09], [2.26, 6.28, 23.09], [2.26, 4.84, 21.11], [0.26, 6.28, 21.11]], "relaxed_positions_A": [[4.01, 0.0, 7.5], [2.0, 2.01, 7.38], [2.0, 2.01, 10.22], [4.01, 0.0, 10.25], [0.0, 0.0, 13.07], [2.0, 2.0, 13.07], [2.03, 2.0, 15.88], [0.02, 20.02, 15.91], [0.06, 20.09, 18.69], [2.06, 2.0, 18.62], [4.01, 4.01, 7.5], [2.0, 6.02, 7.38], [2.0, 6.02, 10.22], [4.01, 4.01, 10.25], [0.0, 4.01, 13.07], [2.0, 6.01, 13.07], [2.02, 6.01, 15.84], [0.02, 4.04, 15.91], [0.06, 3.95, 18.69], [2.05, 6.06, 19.19], [4.01, 8.02, 7.5], [2.0, 10.03, 7.38], [2.0, 10.02, 10.22], [4.01, 8.02, 10.25], [0.0, 8.02, 13.07], [2.0, 10.02, 13.07], [2.01, 10.03, 15.91], [0.01, 8.0, 15.87], [4.03, 8.01, 18.57], [2.0, 9.92, 18.87], [4.01, 12.03, 7.5], [2.0, 14.03, 7.38], [2.0, 14.03, 10.22], [4.01, 12.03, 10.25], [0.0, 12.03, 13.07], [2.0, 14.03, 13.07], [2.01, 14.02, 15.9], [0.0, 12.03, 15.94], [0.04, 12.03, 18.73], [2.0, 14.15, 18.91], [4.01, 16.04, 7.5], [2.0, 18.04, 7.38], [2.0, 18.04, 10.22], [4.01, 16.04, 10.25], [0.0, 16.04, 13.07], [2.0, 18.04, 13.07], [2.02, 18.05, 15.84], [0.01, 16.05, 15.87], [4.03, 16.06, 18.56], [2.05, 17.98, 19.18], [0.19, 7.71, 31.05], [2.2, 9.14, 31.05], [2.2, 7.71, 29.07], [0.19, 9.14, 29.07], [0.19, 7.71, 27.09], [2.2, 9.14, 27.09], [2.19, 7.71, 25.07], [0.18, 9.12, 25.11], [0.18, 7.71, 23.02], [2.19, 9.14, 23.09], [2.17, 7.78, 21.0], [0.18, 9.25, 21.15], [0.19, 10.58, 31.05], [2.2, 12.01, 31.05], [2.2, 10.58, 29.07], [0.19, 12.01, 29.07], [0.19, 10.58, 27.09], [2.2, 12.01, 27.09], [2.19, 10.56, 25.11], [0.19, 12.01, 25.13], [0.19, 10.55, 23.17], [2.19, 12.0, 23.18], [2.18, 10.66, 21.09], [0.17, 12.0, 21.4], [0.19, 13.44, 31.05], [2.2, 14.87, 31.05], [2.2, 13.44, 29.07], [0.19, 14.87, 29.07], [0.19, 13.44, 27.09], [2.2, 14.87, 27.09], [2.19, 13.45, 25.11], [0.19, 14.89, 25.1], [0.19, 13.47, 23.17], [2.19, 14.87, 23.09], [2.18, 13.35, 21.1], [0.18, 14.75, 21.12], [0.19, 16.3, 31.05], [2.2, 17.73, 31.05], [2.2, 16.3, 29.07], [0.19, 17.73, 29.07], [0.19, 16.3, 27.09], [2.2, 17.73, 27.09], [2.19, 16.31, 25.07], [0.18, 17.72, 25.08], [0.18, 16.3, 23.0], [2.18, 17.72, 23.06], [2.16, 16.23, 20.98], [0.16, 17.78, 21.0], [0.19, 19.17, 31.05], [2.2, 0.55, 31.05], [2.2, 19.17, 29.07], [0.19, 0.55, 29.07], [0.19, 19.17, 27.09], [2.2, 0.55, 27.09], [2.18, 19.15, 25.09], [0.18, 0.54, 25.13], [0.17, 19.14, 23.11], [2.18, 0.56, 23.16], [2.16, 19.29, 21.14], [0.15, 0.59, 21.35], [0.19, 1.99, 31.05], [2.2, 3.42, 31.05], [2.2, 1.99, 29.07], [0.19, 3.42, 29.07], [0.19, 1.99, 27.09], [2.2, 3.42, 27.09], [2.18, 1.99, 25.12], [0.18, 3.43, 25.13], [0.17, 1.99, 23.19], [2.18, 3.41, 23.16], [2.15, 1.99, 20.93], [0.15, 3.39, 21.35], [0.19, 4.85, 31.05], [2.2, 6.28, 31.05], [2.2, 4.85, 29.07], [0.19, 6.28, 29.07], [0.19, 4.85, 27.09], [2.2, 6.28, 27.09], [2.18, 4.87, 25.09], [0.18, 6.3, 25.09], [0.17, 4.88, 23.11], [2.18, 6.29, 23.07], [2.16, 4.74, 21.14], [0.16, 6.24, 21.0]], "largest_force_eV_per_A": 0.076}, "notes_on_the_results": {"warnings": ["YP has few states at its Fermi level, which its faces, strain or doping can therefore move, and it's calculated without spin–orbit coupling. On this k-mesh its slab shows a gap of 0.17 eV, within which that level is unsure, and the standard errors allow half of it."]}, "run_times": ["structure search with the learned potential PET-MAD and D3 (134 atoms): 110 s on 16 vCPUs (AMD EPYC).", "r²SCAN+rVV10 relaxation of a slab in our DFT code, 4 runs (50 to 134 atoms): 52 to 3,702 s each on 16 vCPUs (Intel Xeon).", "r²SCAN+rVV10 single point of a slab in our DFT code (134 atoms): 862 s on 60 vCPUs (Intel Xeon).", "r²SCAN+rVV10 single point of a slab in our DFT code, 2 runs (50 to 84 atoms): 39 to 111 s each on 16 vCPUs (Intel Xeon)."]}